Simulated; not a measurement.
{"formula": "Y2InCl7", "space_group": "Pnma", "property": "relaxed structure and formation energy", "method": {"name": "r²SCAN+rVV10", "program": "dft"}, "notes": ["The hull is built from a list of measured and predicted phases of these elements, in the same method. Most of those were relaxed by a learned potential and then loosely by DFT, which in a few left the potential's cell as it was.", "In our tests the cohesive energies of 22 transition metals missed by 0.4 eV per atom on average, and a compound carries its elements' errors in proportion.", "A label such as Y1 counts that element's sites, in the structure's order.", "Our list of phases has no other structure of this formula, so none was compared.", "The gap of a halide in r²SCAN+rVV10 is typically 25 to 35% too narrow, by our tests."], "values": {"formation_energy_eV_per_atom": -2.375, "energy_above_hull_meV_per_atom": 0, "cohesive_energy_eV_per_atom": 4.43, "band_gap_eV": 4.0, "gap_is_direct": false, "least_direct_gap_eV": 4.15, "density_g_per_cm3": 3.33, "volume_Å3_per_atom": 26.93, "magnetic_order": "none", "dimensions_of_bonding": 3, "is_polar": false, "nearest_neighbours_Å": {"Y–Cl": 2.68, "In–Cl": 3.3}, "neighbours": {"Y1 and Y2": "7 Cl at 2.68 to 2.79 Å", "In": "10 Cl at 3.30 to 3.67 Å [2 more Cl at 4.02 Å]", "Cl1 and Cl3": "2 Y at 2.68 to 2.79 Å (88 to 104° apart) and 2 In at 3.33 to 3.67 Å", "Cl2 and Cl4": "2 Y at 2.68 to 2.71 Å (90 to 104° apart) and 1 In at 3.30 to 3.44 Å"}, "shortest_distances_of_other_pairs_Å": {"Y–Y": 3.81}, "lowest_mixture_of_other_formulas": [{"formula": "YCl3", "space_group": "Cmcm", "share_of_atoms": 0.6, "formation_energy_eV_per_atom": -2.705, "structure_is_from": "our own calculations"}, {"formula": "YIn2Cl5", "space_group": "Pnma", "share_of_atoms": 0.4, "formation_energy_eV_per_atom": -1.876, "structure_is_by_analogy": true}], "energy_above_that_mixture_meV_per_atom": -1}, "measured": ["Measured at an unlisted temperature: a = 12.716 Å, b = 6.899 Å and c = 12.642 Å (Meyer et al., Journal of the Less-Common Metals 98, 323, 1984; COD 1530412). The relaxed volume is 2.9% smaller. In the measured cell, the relaxed fractional coordinates put every atom within 0.09 Å of its measured place.", "Measured: volume 27.73 Å³/atom (diffraction)."], "structure": {"cell": {"a": 12.439, "b": 6.867, "c": 12.61}, "sites": [["Y", "4c", 0.2336, 0.25, 0.0337], ["Y", "4c", 0.2488, 0.25, 0.3354], ["In", "4c", 0.039, 0.25, 0.6987], ["Cl", "4c", 0.4005, 0.25, 0.1812], ["Cl", "8d", 0.1113, 0.0098, 0.9139], ["Cl", "8d", 0.1268, 0.0084, 0.4539], ["Cl", "8d", 0.1696, 0.0026, 0.1871]], "relaxed_in": "r²SCAN+rVV10", "before_relaxation": {"source": "a measured one from the Crystallography Open Database", "space_group": "Pnma", "cell": {"a": 12.716, "b": 6.899, "c": 12.642}, "sites": [["Y", "4c", 0.2353, 0.25, 0.0361], ["Y", "4c", 0.2494, 0.25, 0.3387], ["In", "4c", 0.0419, 0.25, 0.6972], ["Cl", "4c", 0.3978, 0.25, 0.1836], ["Cl", "8d", 0.1171, 0.012, 0.9168], ["Cl", "8d", 0.1278, 0.008, 0.4552], ["Cl", "8d", 0.1728, 0.008, 0.1895]]}}, "notes_on_the_results": {"notes": ["DFT reaches this structure both by itself and after a learned potential has taken the relaxation's first steps. No distortion of lower symmetry was looked for, except any that an order of spins or orbitals brings, so the crystal may be unstable against one.", "Through its 7 Cl, Y1 shares a face with 1 Y, edges with 2 Y and 4 In, and corners with 2 In. Through its 7 Cl, Y2 shares a face with 1 Y, and edges with 2 Y and 5 In. Through its 10 Cl, In shares edges with 9 Y and 2 In, and corners with 2 Y and 2 In.", "The formation energy is relative to hcp Y (ferromagnetic in r²SCAN+rVV10, unlike the real metal; the moments lower that metal by about 40 meV per Y atom), fcc In and Cl₂ molecules.", "The YCl₃ in the mixture lies 29 meV per atom below a measured form, which is in space group C2/m (COD 1528118).", "The relaxed crystal is itself among the listed phases, one from the Materials Project, and the Materials Project or the COD lists a sample in its space group.", "No moments survive from a start with parallel spins.", "The band gap is indirect, from a point near k = (0.06, 0.44, 0.44) to Γ. The least direct gap lies at Γ. Here k is in the reciprocal axes of the conventional cell."], "on_the_method": {"known_error": "On compounds with a large volume per atom in our tests, it missed measured formation enthalpies by 0.06 eV per atom and volumes by 1.7% on average. Its competing phases and elements may have used any of our builds. Put on one zero, their energies agreed within 0.13 meV per atom in nine of ten, but about one magnetic run in fifty ended in another state."}}, "run_times": {"relaxation_and_ground_state": ["The learned potential PET-MAD, first guess at the structure, which DFT may not use (40 atoms): 15 s on 4 vCPUs (AMD EPYC).", "r²SCAN+rVV10 single point, 2 runs (40 atoms, 8 k-points, spin-polarised): 13 to 15 s each on 16 vCPUs (AMD EPYC).", "r²SCAN+rVV10 relaxation, 4 runs (40 atoms): from 15 s (12 k-points, 4 steps) to 21 s (8 k-points, 7 steps) on 16 vCPUs (AMD EPYC), summing to 71 s.", "r²SCAN+rVV10 single point with band energies, 3 runs (40 atoms, 8 k-points): from 17 s (bands at 16 k-points) to 47 s (bands at 47 k-points) on 16 vCPUs (AMD EPYC), summing to 82 s.", "Together these used 49 vCPU-minutes."]}}